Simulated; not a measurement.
{"material": "amorphous Y₆₄Hf₃₆ oxide", "nominal_atomic_percent": {"Hf": 13.43, "O": 62.69, "Y": 23.88}, "how_its_cells_were_made": "The learned potential PET-MAD-S 1.6 cooled 6 melts of about 100 atoms (starting temperature 4200 to 4500 K) at 97 to 880 K/ps, with its pressure corrected to DFT's, to 45% of their starting temperature, and then to 300 K in a few ps. VASP, in r²SCAN+rVV10 without spin, then relaxed each glass's atoms and volume at 0 K. Springs kept the hot anions from pairing. So fast a quench leaves more disorder than a real glass has, and the composition may really crystallise or unmix.", "cell": "Number 6 of 6. One cell's values scatter about the glass's.", "atoms_in_the_cell": {"Hf": 14, "O": 64, "Y": 24}, "structure": {"method": "A learned potential's quench, last relaxed in r²SCAN+rVV10 by our DFT code.", "cubic_cell_side_angstrom": 11.021, "positions_angstrom": {"Hf": [[3.88, 2.31, 6.56], [2.07, 6.29, 3.41], [2.45, 7.46, 10.64], [9.39, 6.54, 1.74], [3.69, 9.69, 8.12], [4.2, 0.64, 2.87], [8.16, 8.28, 9.79], [2.93, 4.65, 9.32], [9.87, 0.82, 5.98], [5.23, 5.35, 4.97], [7.21, 4.32, 2.74], [2.02, 9.25, 2.27], [8.71, 7.21, 6.73], [10.2, 9.68, 0.75]], "O": [[6.44, 3.64, 0.94], [8.93, 0.2, 1.18], [6.85, 3.96, 4.78], [1.47, 7.79, 8.9], [8.18, 8.7, 5.42], [2.81, 1.89, 2.14], [10.94, 10.1, 6.26], [9.12, 10.03, 9.74], [3.55, 1.46, 4.64], [9.68, 3.62, 9.13], [3.7, 5.95, 7.88], [0.06, 2.13, 0.62], [9.4, 5.26, 6.87], [0.28, 10.83, 10.57], [3.26, 10.47, 1.2], [3.82, 0.28, 6.89], [1.41, 8.19, 3.9], [7.63, 1.99, 10.19], [9.21, 8.51, 2.47], [3.98, 3.98, 5.38], [9.87, 5.09, 0.39], [7.46, 5.93, 1.25], [2.53, 3.29, 10.83], [3.78, 3.0, 8.48], [5.81, 7.94, 3.36], [7.31, 8.28, 8.0], [0.29, 10.31, 2.41], [5.55, 10.69, 8.85], [1.39, 5.21, 5.02], [0.2, 6.11, 2.57], [1.22, 5.0, 8.15], [5.93, 2.27, 6.75], [0.06, 3.43, 3.16], [9.9, 7.88, 8.21], [5.03, 8.52, 6.98], [9.7, 7.74, 0.02], [3.15, 7.48, 1.82], [3.16, 10.12, 3.81], [2.39, 10.72, 9.2], [2.61, 4.59, 2.48], [8.87, 0.18, 4.21], [8.64, 5.59, 3.41], [8.02, 0.75, 6.69], [3.62, 6.68, 4.87], [8.22, 2.55, 2.79], [8.09, 6.26, 9.31], [2.46, 8.99, 6.61], [5.33, 5.18, 2.93], [6.59, 8.41, 0.04], [10.65, 1.11, 7.96], [5.56, 2.15, 2.94], [4.08, 8.44, 9.84], [6.4, 4.22, 8.79], [10.37, 7.12, 5.5], [1.83, 2.39, 6.41], [1.09, 8.55, 0.6], [4.18, 5.74, 10.65], [9.6, 2.88, 5.82], [6.59, 5.99, 6.46], [5.96, 10.58, 4.8], [5.94, 10.65, 1.97], [4.88, 1.43, 0.08], [1.47, 5.72, 10.62], [0.45, 1.11, 4.54]], "Y": [[5.67, 6.62, 8.44], [7.01, 1.46, 1.23], [0.05, 3.28, 7.47], [0.26, 9.75, 8.53], [0.74, 4.14, 1.14], [1.99, 3.01, 4.15], [5.72, 1.99, 9.1], [1.98, 6.73, 6.76], [2.09, 1.06, 11.01], [4.43, 8.73, 4.92], [7.34, 9.49, 3.35], [7.62, 3.96, 6.99], [10.54, 6.03, 9.38], [6.96, 1.63, 4.75], [7.89, 4.37, 10.42], [10.35, 8.95, 4.41], [2.01, 11.01, 5.59], [5.1, 10.12, 10.95], [10.23, 1.42, 2.7], [5.46, 6.92, 1.44], [6.73, 10.07, 6.92], [9.7, 1.36, 10.0], [4.22, 3.51, 1.32], [10.24, 4.94, 4.67]]}}, "density": {"method": "The volume that VASP's r²SCAN+rVV10 gave after the learned potential's quench.", "known_error": "It was 4% from the measured density (root mean square) in 45 oxide glasses and dense films.", "g_per_cm3": 7.02}, "thermal_conductivity": {"method": "Calculated by the harmonic theory of Allen and Feldman, in r²SCAN+rVV10 without spin, by our plane-wave PAW DFT code. That relaxed the cell's atoms again at its volume, to 0.003 eV/Å, and found its force constants by perturbation theory, at 500 eV and Γ. They were interpolated to 4×4×4 wavevectors, with the long-ranged forces of the Born charges. A mode's diffusivity sums its couplings to the others by the heat flux, and we gave that sum's delta function a Gaussian's standard deviation of 1 meV, which is four spacings of the lower half of the modes. The modes have Bose–Einstein statistics, and the structure is frozen at every temperature. Anharmonicity, the long free paths of sound waves, any electrons' heat and a film's interfaces are left out.", "known_error": "It usually reads low, and it failed its check on films. For about 55 bulk oxide glasses at room temperature, it gave a median 0.8 of the measured value, and 0.65 to 1.1 for eight in ten. About a quarter of those were measured as diffusivities, which we multiplied by our own heat capacities. For 19 oxide and nitride films the median was 0.8 too, but that range was 0.5 to 1.6, and it predicted the changes between one laboratory's films no better than assuming none. In–Zn and In–Ga–Zn oxides read 0.45 to 0.75, and no oxide of Hf or Zr could be checked. Other temperatures are nearly unchecked, and the cold values can be much lower still, as Si₃N₄'s was at 100 K.", "at_300_k_w_per_m_k": 0.911, "along_x_y_and_z_at_300_k_w_per_m_k": [0.92, 0.924, 0.888], "by_temperature_w_per_m_k": {"100 K": 0.471, "150 K": 0.649, "200 K": 0.771, "250 K": 0.854, "300 K": 0.911, "400 K": 0.978, "500 K": 1.01, "600 K": 1.04}}, "dielectric_response": {"method": "Perturbation theory in r²SCAN+rVV10 by our DFT code, on a shifted 2×2×2 mesh, with the ions' part from the harmonic modes at Γ. One soft mode can dominate that part in a cell.", "known_error": "These weren't themselves checked against measurements. In 356 oxide cells both constants were a median 2% above those of a method in VASP, whose static constant erred by about 25% against measured oxides. That one was 1.6 to 1.8 times too high for five of nine films with much La or Zr, and only 0.4 to 0.6 of the four highest measured constants, those of Nb₂O₅, SrTa₂O₆, LaLuO₃ and a bismuth borate.", "electronic_dielectric_constant": 4.19, "static_dielectric_constant": 22.8, "mean_born_charges_e": {"Hf": 4.81, "O": -2.48, "Y": 3.82}}, "notes_on_the_results": {"remarks": ["2 of the 6 melts showed Bragg peaks at first, and ended amorphous only when cooled again, faster."]}, "run_times": ["r²SCAN+rVV10 relaxation, perturbation theory with a field and Allen–Feldman sums in our DFT code (102 atoms): 781 s on 16 vCPUs (AMD EPYC)."]}